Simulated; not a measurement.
{"formula": "Ba7Mn(BO3)6", "space_group": "R-3", "property": "dielectric response", "method": {"name": "r²SCAN+U (U = 1.7 eV on Mn) finite displacements for the vibrations and the Born charges, by forces and Berry phases, and HSE06 perturbation theory for the electronic permittivity, at 0 K, in its magnetic order", "program": "dft", "known_error": "In our tests of this method on magnetic insulators in which HSE06 gave a value, most of them with a U, the electronic permittivity was typically 5% from the measured one (12 crystals, whose mean errors reached 10%), and the static one typically 7% (15, many measured at room temperature, whose mean errors reached 21%)."}, "notes": ["Perturbation theory here doesn't take r²SCAN with spin, so the electronic permittivity is HSE06's, on the same structure.", "The indices and the reflectance, at normal incidence, hold well below the gap and above the vibrations, and the polarisability is by Clausius and Mossotti's relation. A single permittivity is a mean over directions, and the single index and the reflectance follow from the mean electronic permittivity. The principal indices are listed lowest first, and the birefringence is their spread.", "Tensors have x along a and y in the plane of a and b, and a Born tensor is that of the atom at its site's listed position, with a row for each direction of the field. An element's sites are numbered in the structure's order.", "The listed frequencies are harmonic, at Γ and transverse, with each degenerate set given once. Stability away from Γ wasn't calculated.", "The remaining notes are on the crystal's structure and ground state.", "In our tests on oxides, the gap in r²SCAN with a U missed measured ones by 0.5 eV on average, and was about as often too wide as too narrow.", "r²SCAN+U can choose the wrong magnetic order, or give one to a crystal that really has none."], "caution": "The crystal's structure or ground state is in some doubt; see the notes after the results.", "values": {"static_permittivity": 12.2, "electronic_permittivity": 3.31, "ionic_permittivity": 8.84, "refractive_index": 1.82, "principal_refractive_indices": [1.81, 1.81, 1.842], "birefringence": 0.032, "reflectance_below_the_gap": 0.085, "electronic_polarisability_Å3_per_formula_unit": 48.4, "static_permittivity_tensor": [[11.3, 0, 0], [0, 11.3, 0], [0, 0, 13.8]], "electronic_permittivity_tensor": [[3.28, 0, 0], [0, 3.28, 0], [0, 0, 3.39]], "born_charges_e": [{"site": "Ba1", "mean": 2.79, "tensor": [[2.4, -0.05, 0], [0.05, 2.4, 0], [0, 0, 3.56]]}, {"site": "Ba2", "mean": 2.73, "tensor": [[2.86, 0.45, 0.18], [0.38, 2.86, 0.13], [0.28, -0.26, 2.46]]}, {"site": "Mn", "mean": 3.69, "tensor": [[3.59, -0.23, 0], [0.23, 3.59, 0], [0, 0, 3.88]]}, {"site": "B", "mean": 2.15, "tensor": [[2.19, -0.71, -0.1], [-0.44, 1.34, -1.52], [-0.65, -0.73, 2.92]]}, {"site": "O1", "mean": -2.09, "tensor": [[-2.19, 0.49, -0.23], [0.66, -2.19, 0.73], [-0.31, 0.54, -1.9]]}, {"site": "O2", "mean": -1.86, "tensor": [[-1.31, 0.25, -0.27], [-0.05, -1.77, 1.16], [0.05, 0.94, -2.51]]}, {"site": "O3", "mean": -2.0, "tensor": [[-1.81, -0.02, 0.08], [-0.18, -1.98, -0.26], [-0.21, -0.32, -2.21]]}], "infrared_active_frequencies_cm-1": [62, 64, 75, 89, 120, 120, 142, 156, 169, 174, 198, 205, 251, 264, 266, 281, 304, 307, 350, 386, 561, 563, 607, 620, 731, 738, 900, 911, 1111, 1137, 1294, 1311], "permittivity_that_each_adds": [0.98, 0.44, 0.42, 0.02, 0.73, 0.27, 1.25, 1.06, 1.2, 0.04, 0.21, 0.03, 0.41, 0.24, 0.0, 0.0, 0.08, 0.29, 0.29, 0.26, 0.03, 0.0, 0.0, 0.0, 0.05, 0.01, 0.03, 0.01, 0.22, 0.12, 0.11, 0.01], "other_optical_frequencies_cm-1": [64, 71, 87, 92, 100, 130, 158, 158, 179, 199, 219, 229, 260, 274, 279, 307, 310, 336, 552, 553, 603, 607, 743, 751, 904, 918, 1127, 1211, 1304, 1308], "highest_polar_longitudinal_frequency_cm-1": 1336}, "structure": {"cell": {"a": 13.011, "c": 9.526}, "sites": [["Ba", "3a", 0, 0, 0], ["Ba", "18f", 0.0382, 0.4705, 0.2987], ["Mn", "3b", 0, 0, 0.5], ["B", "18f", 0.0584, 0.1866, 0.2556], ["O", "18f", 0.0106, 0.254, 0.2118], ["O", "18f", 0.0303, 0.1395, 0.3934], ["O", "18f", 0.034, 0.8637, 0.1759]], "relaxed_in": "r²SCAN+U (U = 1.7 eV on Mn)", "starting_structure": "a guess, made by putting other elements into another crystal's structure, and relaxing or resizing it with learned potentials"}, "ground_state": {"method": "r²SCAN+U", "program": "dft", "energy_above_hull_meV_per_atom": 3, "magnetic_order": "ferromagnetic", "kind_of_order_is_decided_in_this_method": false}, "notes_on_the_results": {"notes": ["Of the 8.84 that the ions add to the mean permittivity, 1.25 comes from the vibration at 142 cm⁻¹ (kinetic energy 51% O, 33% Ba and 10% Mn), 1.20 from that at 169 cm⁻¹ (69% O and 22% Ba) and 1.06 from that at 156 cm⁻¹ (58% O, 23% Ba and 15% Mn). The lowest vibration that adds 0.1 or more is at 62 cm⁻¹ (89% Ba), and adds 0.98. The polar vibrations' mean frequency, weighted by what each adds and taken over inverse squares, is 114 cm⁻¹.", "The lowest optical vibration's kinetic energy is 89% Ba, and the highest one's 74% B and 26% O.", "The structure's symmetry forbids piezoelectricity.", "For comparison, the crystal was relaxed again and calculated wholly in PBEsol, with a U of 3.9 eV on Mn. Its volume there is 2.1% smaller. Its gap on the k-mesh is then 1.41 eV. That gives a mean electronic permittivity of 3.95 and a static one of 13.3, with the lowest vibration at 61 cm⁻¹. That relaxation, and any run in PBEsol with phonons or Berry phases, count in this record's times, but not in its values.", "The remaining notes are on the crystal's structure and ground state.", "The magnetic order is undecided, since the lowest states are too close to rank with confidence. The spins lie 8.2 Å or more apart and hardly couple, so they would be paramagnetic at all but the lowest temperatures."]}, "run_times": {"this_property": ["r²SCAN+U finite-difference Γ-point phonons with their ground state (32 atoms, 28 k-points, spin-polarised): 4.5 min on 16 vCPUs (AMD EPYC).", "r²SCAN+U single point with Berry-phase polarisation, 33 runs (32 atoms, 4×4×4 k-mesh, spin-polarised): 16 to 62 s each on 16 vCPUs, summing to 23 min.", "HSE06 single point (32 atoms, 3×3×3 k-mesh, spin-polarised): 52 s on 16 vCPUs (AMD EPYC).", "HSE06 DFPT permittivity and Born charges with their ground state (32 atoms, 3×3×3 k-mesh, further k-points of its own for the field's response, spin-polarised): 12 min on 32 vCPUs (Intel Xeon).", "PBEsol+U single point (32 atoms, 3×3×3 k-mesh, spin-polarised): 15 s on 4 vCPUs (AMD EPYC).", "PBEsol+U single point (32 atoms, 100 k-points, spin-polarised): 36 s on 16 vCPUs (Intel Xeon).", "PBEsol+U relaxation (32 atoms, 3×3×3 k-mesh, spin-polarised, 8 steps): 19 s on 16 vCPUs (AMD EPYC).", "PBEsol+U single point with band energies, 2 runs (32 atoms, 100 k-points, spin-polarised): 23 s (bands at 39 k-points) and 40 s (bands at 49 k-points) on 16 vCPUs.", "PBEsol+U DFPT Γ-point phonons, permittivity and Born charges with their ground state (32 atoms, 4×4×4 k-mesh, further k-points of its own for the field's response, spin-polarised): 3.0 min on 16 vCPUs (AMD EPYC).", "Together these used 16 vCPU-hours."]}}